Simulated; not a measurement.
{"formula": "Nb3Ge", "space_group": "Pm-3n", "property": "relaxed structure and ground state", "method": {"name": "r²SCAN", "program": "dft", "in_general": "The crystal is relaxed with density functional theory in a plane-wave PAW code, using r²SCAN, a meta-GGA functional, with spin. DFT starts from a learned potential's guess (PET-MAD or PET-OMat) where that lies near the starting structure, and from the starting structure too where the guess goes far. A few collinear magnetic orders are tried wherever a moment survives, and the relaxation keeps the starting symmetry unless such an order lowers it. All this is at 0 K, for perfectly ordered crystals, without zero-point energy, spin–orbit coupling, a Hubbard U or long-range dispersion forces."}, "caution": "Some of these results are doubtful; see the notes after them.", "values": {"volume_Å3_per_atom": 17.04, "density_g_per_cm3": 8.56, "formation_energy_eV_per_atom": -0.334, "cohesive_energy_eV_per_atom": 6.13, "band_gap_eV": 0.0, "magnetic_order": "ferromagnetic", "net_spin_moment_μB_per_formula_unit": 0.51, "largest_atomic_spin_moment_μB": 0.09}, "structure": {"cell": {"a": 5.147}, "sites": [["Nb", "6c", 0.25, 0, 0.5], ["Ge", "2a", 0, 0, 0]], "relaxed_in": "r²SCAN", "starting_structure": "a calculated one from the Materials Project", "before_relaxation": {"space_group": "Pm-3n", "cell": {"a": 5.172}, "sites": [["Nb", "6c", 0.25, 0, 0.5], ["Ge", "2a", 0, 0, 0]]}}, "notes_on_the_results": {"notes": ["Relaxed Nb₃Ge: space group Pm-3n, 8 atoms in the primitive cell, 17.04 Å³ per atom, 8.56 g/cm³", "Neighbours: Nb has 10 Nb (2 at 2.57 and 8 at 3.15 Å) and 4 Ge at 2.88 Å. Ge has 12 Nb at 2.88 Å [icosahedron].", "Formation energy: −0.334 eV per atom, from bcc Nb (space group Im-3m) and Ge (space group Fd-3m).", "Magnetism: undecided, since the lowest states are too close to rank with confidence. One has no moments, and the results here are for another, which is ferromagnetic, with a net moment of 0.51 μB per formula unit (μ₀M = 0.087 T). The moments within atomic spheres, whose radii are about 0.4 of each atom's shortest bond and so grow with it, are Nb 0.09 μB. DFT often gives a metal weak moments that the real one lacks, so these may not be real.", "This is the lowest state found from seven collinear starts. On the structure relaxed from parallel spins, rougher runs with fewer k-points give the states these energies in meV per Nb: parallel, 0; no moments, +1.5. With the full k-points, and relaxed only where that promised a gain, the best other state lies 1.5 meV per Nb higher.", "Band gap (r²SCAN): none, so it is a metal. The density of states at the Fermi level, averaged over about 0.1 eV, is 1.34 per eV per atom. Its spin polarisation is 9%, in favour of the minority spin."]}, "run_times": {"this_calculation": ["r²SCAN single point, 8 runs: from 7 s (8 atoms, 256 k-points, light settings) to 34 s (16 atoms, 128 k-points, spin-polarised, light settings) on 4 vCPUs (Intel Xeon), summing to 2.2 min.", "r²SCAN single point, 2 runs (16 atoms, 128 k-points, spin-polarised, light settings): 6 to 9 s each on 16 vCPUs.", "r²SCAN relaxation (8 atoms, 7×7×7 k-mesh, spin-polarised, 4 steps): 6 s on 16 vCPUs (AMD EPYC).", "r²SCAN single point with band energies, 2 runs (8 atoms, 686 k-points, bands at 78 k-points, spin-polarised): 15 s each on 16 vCPUs (Intel Xeon).", "Together these used 22 vCPU-minutes."]}}